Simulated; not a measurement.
{"formula": "Na2SrThTe4", "space_group": "P2/m", "property": "relaxed structure and formation energy", "method": {"name": "r²SCAN+rVV10", "program": "our DFT code"}, "notes": ["A learned potential took the relaxation's first steps, and DFT finished it. No distortion of lower symmetry was looked for, except any that an order of spins or orbitals brings, so the crystal may be unstable against one.", "The values with spin–orbit coupling rest on a further run, with no atom moved. All the others leave it out. In our tests on ThN and ThTe, the coupling raised the formation energy by 0.01 eV per atom in our DFT code, but by 0.06 and 0.03 in VASP.", "The hull is built from a list of measured and predicted phases of these elements, in the same method. Most of those were relaxed by a learned potential and then loosely by DFT, which in a few left the potential's cell as it was.", "In our tests the cohesive energies of Th to Cm missed by up to 1 eV per atom.", "A label such as Na1 counts that element's sites, in the structure's order.", "The formation energy is relative to bcc Na, fcc Sr (ferromagnetic in r²SCAN+rVV10, unlike the real metal; the moments lower that metal by about 8 meV per Sr atom), fcc Th and trigonal Te.", "Our list of phases has no other structure of this formula, so none was compared.", "Thorium has no stable isotope, so this crystal is radioactive.", "The gap in r²SCAN+rVV10 is typically 20 to 30% too narrow, by our tests.", "With spin–orbit coupling a gap in r²SCAN+rVV10 is usually too narrow, so it needn't be nearer the real one than the gap without."], "structure": {"cell": {"a": 7.841, "b": 4.602, "c": 7.985, "beta": 109.32}, "sites": [["Na", "1a", 0, 0, 0], ["Na", "1f", 0, 0.5, 0.5], ["Sr", "1e", 0.5, 0.5, 0], ["Th", "1g", 0.5, 0, 0.5], ["Te", "2m", 0.2543, 0, 0.7361], ["Te", "2n", 0.2569, 0.5, 0.2652]], "relaxed_in": "r²SCAN+rVV10", "before_relaxation": {"source": "a calculated one from the Alexandria database", "space_group": "P2/m", "cell": {"a": 7.965, "b": 4.64, "c": 8.055, "beta": 109.16}, "sites": [["Na", "1a", 0, 0, 0], ["Na", "1f", 0, 0.5, 0.5], ["Sr", "1e", 0.5, 0.5, 0], ["Th", "1g", 0.5, 0, 0.5], ["Te", "2m", 0.2577, 0, 0.7357], ["Te", "2n", 0.2616, 0.5, 0.2681]]}}, "values": {"formation_energy_eV_per_atom": -1.504, "energy_above_hull_meV_per_atom": 21, "cohesive_energy_eV_per_atom": 4.08, "band_gap_eV": 1.64, "gap_is_direct": true, "least_direct_gap_eV": 1.64, "density_g_per_cm3": 5.35, "volume_Å3_per_atom": 33.98, "magnetic_order": "none", "formation_energy_with_spin_orbit_eV_per_atom": -1.5, "band_gap_with_spin_orbit_eV": 1.41, "least_direct_gap_with_spin_orbit_eV": 1.41, "dimensions_of_bonding": 3, "is_polar": false, "nearest_neighbours_Å": {"Th–Te": 3.11, "Na–Te": 3.17, "Sr–Te": 3.28}, "neighbours": {"Na1": "6 Te (4 at 3.32 and 2 at 3.35 Å) [NaTe₆ octahedron]", "Na2": "6 Te (2 at 3.17 and 4 at 3.22 Å) [NaTe₆ octahedron]", "Sr": "6 Te at 3.28 Å [SrTe₆ octahedron, angles 86 to 94°]", "Th": "6 Te (2 at 3.11 and 4 at 3.17 Å) [ThTe₆ octahedron]", "Te1": "1 Th at 3.11 Å, 3 Na (2 at 3.22 and 1 at 3.35 Å) and 2 Sr at 3.28 Å", "Te2": "3 Na (1 at 3.17 and 2 at 3.32 Å), 2 Th at 3.17 Å and 1 Sr at 3.28 Å"}, "lowest_mixture_of_other_formulas": [{"formula": "Na2ThTe3", "space_group": "C2/m", "share_of_atoms": 0.75, "formation_energy_eV_per_atom": -1.354, "structure_is_from": "Alexandria"}, {"formula": "SrTe", "space_group": "Fm-3m", "share_of_atoms": 0.25, "formation_energy_eV_per_atom": -2.04, "structure_is_from": "the Materials Project"}], "energy_above_that_mixture_meV_per_atom": 21}, "notes_on_the_results": {"notes": ["Through its 6 Te, Na1 shares edges with 6 Na, 4 Sr and 2 Th, and corners with 6 Th. Through its 6 Te, Na2 shares edges with 6 Na, 2 Sr and 4 Th, and corners with 6 Sr. Through its 6 Te, Sr shares edges with 6 Na, 2 Sr and 4 Th, and corners with 6 Na. Through its 6 Te, Th shares edges with 6 Na, 4 Sr and 2 Th, and corners with 6 Na.", "No moments survive from a start with parallel spins.", "The band gap is direct, at Γ. The valence bands are as high at a point near k = (0, 0.1, 0), to within 0.01 eV. Here k is in the reciprocal axes of the conventional cell."], "on_the_method": {"known_error": "On compounds with a large volume per atom in our tests, it missed measured formation enthalpies by 0.06 eV per atom and volumes by 1.7% on average. Its competing phases and elements may have used any of our builds. Put on one zero, their energies agreed within 0.13 meV per atom in nine of ten, but about one magnetic run in fifty ended in another state."}}, "run_times": {"relaxation_and_ground_state": ["The learned potential PET-MAD, first guess at the structure, which DFT may not use (8 atoms): 18 s on 4 vCPUs (Intel Xeon).", "Our DFT code, r²SCAN+rVV10 single point, 3 runs (8 atoms): from 6 s (32 k-points) to 25 s (32 k-points, spin-polarised) on 4 vCPUs, summing to 49 s.", "Our DFT code, r²SCAN+rVV10 relaxation (8 atoms, 32 k-points, 5 steps): 23 s on 4 vCPUs (Intel Xeon).", "Our DFT code, r²SCAN+rVV10 single point with band energies (8 atoms, 32 k-points, bands at 100 k-points): 11 s on 16 vCPUs (Intel Xeon).", "Our DFT code, r²SCAN+rVV10 single point with band energies (8 atoms, 32 k-points, bands at 25 k-points): 12 s on 4 vCPUs (Intel Xeon).", "Our DFT code, r²SCAN+rVV10+SOC single point with band energies, 2 runs (8 atoms, 32 k-points): 14 s (bands at 13 k-points) and 15 s (with a search for the band edges over many further k-points) on 16 vCPUs (Intel Xeon).", "Together these used 17 vCPU-minutes."]}}